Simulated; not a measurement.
{"formula": "Ta2PdSe4S2", "space_group": "C2/m", "property": "optical response and colour of a metal", "method": {"name": "r²SCAN+rVV10", "program": "dft", "known_error": "In our tests on 21 metals, its reflectance near 633 nm missed the measured one by 4 percentage points in the median, but by 19 to 28 in copper, TiN and AuAl₂, and in an earlier test by 38 in VN."}, "notes": ["The spectrum is that of independent particles, without local fields or spin–orbit coupling. The free electrons' damping isn't calculated, but taken as 0.1 eV. The transitions between bands are smeared by 0.1 eV, and their lifetimes, which would smooth peaks and dips, are left out.", "A reflectance is a flat surface's at normal incidence, and the colour is that of its mirror reflection in daylight. They and ε are means over polarisations. The film is free-standing and has that mean ε, and the sunlight is AM1.5G. The sphere is far smaller than the wavelength, and a value for a range is a mean over photon energy. The dip is the lowest clear local minimum from 390 to 750 nm, and its place is only rough.", "Local fields would change ε most for light polarised perpendicular to its layers.", "The lowest plasmon is taken as the first energy at which ε₁ rises through zero with an ε₂ under 2, or under 5 if that zero is sharp. The strongest peak of energy loss can lie far higher. Over 8 eV ε₁ often grazes zero, so the plasmon can be many eV wide, and another zero could have counted. Its energy hasn't been tested against measurement."], "caution": "The crystal's structure or ground state is in some doubt; see the notes after the results.", "structure": {"cell": {"a": 12.397, "b": 3.335, "c": 10.189, "beta": 114.81}, "sites": [["Pd", "2a", 0, 0, 0], ["Ta", "4i", 0.3232, 0, 0.7139], ["Se", "4i", 0.0031, 0, 0.2431], ["Se", "4i", 0.3399, 0, 0.4543], ["S", "4i", 0.2066, 0, 0.125]], "relaxed_in": "r²SCAN+rVV10", "starting_structure": "a calculated one, made by putting other elements into a structure from the Materials Project or the Crystallography Open Database and relaxing it with the learned potential PET-OMat"}, "values": {"unscreened_plasma_energy_of_free_electrons_eV": 1.92, "least_unscreened_plasma_energy_over_polarisations_eV": 0.38, "polarisation_of_plasmon_and_onset": "in the direction in which the crystal conducts best", "lowest_plasmon_eV": 20.78, "interband_onset_eV": null, "reflectance_percent": {"450 nm": 34, "550 nm": 36, "633 nm": 34, "650 nm": 34}, "permittivity_at_633_nm": {"ε1": 11, "ε2": 7.5}, "dip_in_reflectance": {"wavelength_nm": 720, "reflectance_percent": 33}, "interband_ε2": {"0.5 eV": 18, "0.75 eV": 6.9, "1 eV": 7.2, "1.25 eV": 6.3, "1.5 eV": 5.8, "2 eV": 7.5, "3 eV": 12, "5 eV": 12}, "colour_CIELAB": {"L*": 66, "a*": -1, "b*": 1, "C*": 2}, "sunlight_absorbed_by_an_opaque_piece_percent": 63, "daylight_through_a_10_nm_film_percent": 41, "width_of_hyperbolic_range_eV": 0.0, "absorption_of_a_small_sphere_in_water_um2_per_um3": {"400 to 700 nm": 9.1, "700 to 1350 nm": 5.1}, "mean_interband_ε2_from_800_to_2500_nm": 7.6}, "ground_state": {"method": "r²SCAN+rVV10", "program": "dft", "energy_above_hull_meV_per_atom": 6, "magnetic_order": "none"}, "notes_on_the_results": {"notes": ["The free electrons' plasma energy is 1.92 eV (3.1 along b, 1.0 nearly perpendicular to the ab plane and 0.4 at 7° from a). The plasmon is given for light polarised in the direction in which the crystal conducts best. That polarisation's ε₁ first rises through zero at 1.37 eV, but with an ε₂ of 8.1 that is too damped to count as a plasmon. The lowest zero that is sharp, or has little loss, is the plasmon at 20.78 eV.", "Up to 8 eV, the mean ε₂ of the transitions between bands has local peaks of 18 at 0.5 eV, 12 at 3.0 eV and 12 at 5.0 eV. For light polarised in the direction in which the crystal conducts best, the ε₂ of the transitions between bands is already over 1 at 0.3 eV, the lowest energy that is looked at, so no onset is given. A clear window, in which it stays under 1 just above the plasmon, is looked for only where the plasmon lies under 5 eV.", "At 633 nm, by axis, ε is 5.5 + 7.2i along b, 11 + 2.7i at 8° from a and 17 + 13i nearly perpendicular to the ab plane. Depending on the polarisation, the reflectance runs from 29 to 43%, a contrast of 14 points.", "The absorption of a small sphere of it in water has no strong, clear peak between 0.5 and 5 eV, but rises to 33 μm² per μm³ by 5 eV. The sphere's plasmon needs ε₁ near −3.5 and a small ε₂.", "From 5.02 eV to 8 eV, the highest that is looked at, ε₁ is negative for one polarisation and positive for another, and that is the widest of several such stretches. But to count as hyperbolic it has to be larger in size than ε₂ in both, and no such range is 0.05 eV wide. Within that stretch it comes nearest at 7.05 eV, where ε is −1.8 + 6.3i along b and 2.2 + 7.7i at 3° from a.", "The remaining notes are on the crystal's structure and ground state.", "The crystal lies 6 meV per atom above another structure of this formula, one from OQMD in space group C2/m too but with its atoms arranged differently."]}, "run_times": {"this_property": ["r²SCAN+rVV10 single point with independent-particle optics (9 atoms, 400 k-points, 131 bands, k·p interpolation between the k-points): 47 s on 16 vCPUs (AMD EPYC)."]}}